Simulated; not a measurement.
{"formula": "C7H7ClN2O3", "space_group": "C2/c", "property": "orbital make-up of the electronic states", "method": {"name": "r²SCAN+rVV10, with Löwdin's projections of the states", "program": "our DFT code", "known_error": "In our tests on 61 crystals, our DFT code and VASP agreed within 0.05 eV on a centre and 1 point on a share nine times in ten, but another choice of orbitals often changes a share by 10 to 60% of itself, and typically moves a centre by 0.1 eV, or by 0.3 for an early metal's d and 0.7 for a metal's p."}, "notes": ["Our DFT code projects the states on free atoms' orbitals, made orthogonal by Löwdin's method, and our own script averages over energy, so counts and shares are approximate.", "A shell's centre is the mean energy of the middle 80% of its filled states, over all its element's atoms, and its marks are the means around their 10% and 90% points. Its count includes its share of the bonds, so a formally empty shell has one too.", "What a shell has below the lowest energy that is counted, as in the 2s bands of N, O and F, is left out, so its count can be short.", "Energies are from the valence-band top, and states are counted down to −12 eV. A shell may have gaps between its marks, so its centre is a mean and needn't be a level. Weight in a distant band can pull a mark far out, and the centre too.", "The shares of the highest filled and the lowest empty state are means over any states that are degenerate with them. Those within 0.3 eV can differ, since a flatter band nearby can outweigh that state.", "The rest of the states lies in shells that aren't named, such as most elements' outer s, or in no orbital, as between the atoms.", "The remaining notes are on the crystal's structure and ground state.", "In a crystal of molecules, the gap in r²SCAN+rVV10 was typically 35 to 45% narrower than by G₀W₀ in our tests."], "values": {"filled_shells": {"C 2p": {"electrons_per_atom": 2.6, "centre_eV": -4.91, "lower_mark_eV": -9.5, "upper_mark_eV": -1.3}, "H 1s": {"electrons_per_atom": 0.5, "centre_eV": -5.65, "lower_mark_eV": -9.4, "upper_mark_eV": -3.2}, "O 2p": {"electrons_per_atom": 4.8, "centre_eV": -3.43, "lower_mark_eV": -7.4, "upper_mark_eV": -0.7}, "N 2p": {"electrons_per_atom": 2.6, "centre_eV": -7.15, "lower_mark_eV": -8.1, "upper_mark_eV": -4.3}, "Cl 3p": {"electrons_per_atom": 5.7, "centre_eV": -0.35, "lower_mark_eV": -1.2, "upper_mark_eV": 0.0}}, "shares_within_0.3_eV_of_the_valence_band_top_percent": {"Cl 3p": 87, "O 2p": 7, "C 2p": 3, "H 1s": 1, "the rest": 1}, "shares_within_0.3_eV_of_the_conduction_band_bottom_percent": {"N 2p": 50, "C 2p": 43, "O 2p": 4, "Cl 3p": 1, "the rest": 2}, "shares_of_the_highest_filled_state_percent": {"Cl 3p": 86, "O 2p": 11, "C 2p": 2, "the rest": 1}, "shares_of_the_lowest_empty_state_percent": {"N 2p": 49, "C 2p": 44, "O 2p": 4, "Cl 3p": 1, "the rest": 2}}, "structure": {"cell": {"a": 25.11, "b": 4.912, "c": 14.545, "beta": 110.14}, "sites": [["C", "8f", 0.0708, 0.0586, 0.062], ["C", "8f", 0.0736, 0.2709, 0.9056], ["C", "8f", 0.0914, 0.1309, 0.6374], ["C", "8f", 0.091, 0.064, 0.9847], ["C", "8f", 0.1329, 0.3176, 0.6369], ["C", "8f", 0.1323, 0.1301, 0.486], ["C", "8f", 0.154, 0.3213, 0.5605], ["H", "8f", 0.0194, 0.4504, 0.3487], ["H", "8f", 0.0391, 0.2063, 0.0637], ["H", "8f", 0.0747, 0.1308, 0.6968], ["H", "8f", 0.1494, 0.4632, 0.6957], ["H", "8f", 0.1857, 0.4666, 0.5562], ["H", "8f", 0.2434, 0.0314, 0.2345], ["H", "8f", 0.2441, 0.1992, 0.144], ["O", "8f", 0.0289, 0.4126, 0.9043], ["O", "8f", 0.1008, 0.3056, 0.8515], ["O", "8f", 0.2345, 0.211, 0.2034], ["N", "8f", 0.1517, 0.1509, 0.4087], ["N", "8f", 0.17, 0.2058, 0.3522], ["Cl", "4c", 0.25, 0.25, 0], ["Cl", "4e", 0, 0.1721, 0.25]], "relaxed_in": "r²SCAN+rVV10", "starting_structure": "a measured one from the Crystallography Open Database"}, "ground_state": {"method": "r²SCAN+rVV10", "program": "our DFT code", "energy_above_hull_meV_per_atom": 307, "magnetic_order": "none"}, "notes_on_the_results": {"notes": ["The remaining notes are on the crystal's structure and ground state.", "Its volume ends 7% smaller than in the measured structure from which it began. The calculation leaves out thermal and zero-point expansion."]}, "run_times": {"this_property": ["Our DFT code, r²SCAN+rVV10 single point with density of states (80 atoms, 75 k-points, 576-point k-mesh for the density of states): 7.4 min on 16 vCPUs (AMD EPYC)."]}}